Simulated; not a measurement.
{"formula": "SrSn2O3", "space_group": "Pcca", "property": "pair of antisites", "of": {"defect": "Sn and Sr on each other's sites", "charge": 0}, "method": {"name": "r²SCAN+rVV10 supercell, relaxed in a fixed cell", "program": "dft", "known_error": "It wasn't checked against measurement; in our tests larger cells changed it by up to 0.52 eV, and may change it by more where the two atoms aren't neighbours or leave their sites."}, "notes": ["Two nearby atoms of unlike elements, from among Sn and Sr, were exchanged in a supercell of 72 atoms that repeats every 11.2 Å, and all atoms were relaxed in the fixed cell.", "Only the neutral defect was calculated, though in a crystal with a gap a charged one may cost less.", "The values leave out spin–orbit coupling.", "The remaining notes are on the crystal's structure and ground state.", "The gap in r²SCAN+rVV10 is typically 20 to 30% too narrow, by our tests."], "structure": {"cell": {"a": 5.686, "b": 9.64, "c": 9.831}, "sites": [["Sr", "4d", 0.25, 0, 0.1241], ["Sn", "8f", 0.1326, 0.2878, 0.4097], ["O", "4c", 0, 0.164, 0.25], ["O", "8f", 0.0722, 0.1637, 0.9511]], "relaxed_in": "r²SCAN+rVV10", "starting_structure": "a calculated one from the Open Quantum Materials Database"}, "values": {"energy_to_exchange_two_nearby_atoms_eV": 1.95}, "ground_state": {"method": "r²SCAN+rVV10", "program": "dft", "energy_above_hull_meV_per_atom": 139, "magnetic_order": "none"}, "notes_on_the_results": {"notes": ["The cheapest pair is Sn–Sr (3.54 Å), whose exchange takes 1.95 eV.", "The mean distance to the atoms that were nearest to each site goes from 2.12 to 2.39 Å with Sr on Sn's site (3 O, which end at 2.32 to 2.55 Å) and from 2.51 to 2.54 Å with Sn on Sr's site (6 O, which end at 2.16 to 3.10 Å). Those atoms are each site's nearest before the swap, and needn't be so afterwards. The only distance that shortens by 0.4 Å or more, to under 3.6 Å, is O–Sr, from 3.72 to 3.30 Å.", "The crystal's gap in r²SCAN+rVV10 is 2.26 eV, and the swap leaves no level deep in it, and no free electrons or holes. Its filled levels lie up to about 0.2 eV above the valence band.", "A learned potential (PET-OMat) gave DFT its first guesses, and found no other low minimum by pushing the atoms around this pair, leaving aside any in which it goes back. Also relaxed: Sn–Sr (4.00 Å), 0.02 eV higher."]}, "run_times": {"this_property": ["The learned potential PET-OMat, relaxations of a supercell with an antisite pair (72 atoms, 2 defect positions): 81 s on 16 vCPUs (AMD EPYC).", "r²SCAN+rVV10 relaxation in a fixed cell, 3 runs (72 atoms, 6 k-points): from 51 s (6 steps) to 56 s (8 steps) on 16 vCPUs (AMD EPYC), summing to 2.7 min.", "r²SCAN+rVV10 single point, 9 runs: from 10 s (24 atoms, 18 k-points) to 52 s (72 atoms, 6 k-points, spin-polarised) on 16 vCPUs (AMD EPYC), summing to 5.5 min.", "Together these used 2.5 vCPU-hours.", "Its runs, timed or not, include those on the perfect crystal."]}}